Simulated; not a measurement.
{"formula": "Na2Cu2TiTe4", "space_group": "C2/m", "property": "electric field gradients and quadrupole couplings", "method": {"name": "r²SCAN+rVV10", "program": "dft", "known_error": "In our tests on 74 crystals, none a known magnet or with a U, 83 quadrupole couplings lay typically 10% from the measured ones, but small ones can be far off, and in four salts with nearly degenerate d orbitals Fe's Mössbauer splittings were mostly 1.6 to 3 times too large."}, "notes": ["The gradients are for atoms at rest. Vzz is the tensor's principal value of largest size. A coupling is the size of eQVzz/h, for the isotope's tabulated quadrupole moment Q (Stone, IAEA, INDC(NDS)-0833, 2021). A site's number counts its element's sites in the structure's order.", "Spin–orbit coupling is left out, which can move the gradients at and beside Te. In our tests it moved some heavy elements' by next to nothing, and Bi's in Bi₂Se₃ by over half.", "The gradients are those of the magnetic state, whose order, uneven filling of the orbitals or slight distortion can give a site a gradient or an asymmetry that the structure's symmetry forbids. Where it makes a site's atoms differ, the largest is given. An NQR line leaves out the hyperfine field of that order, which would split it."], "caution": "Some of these results are doubtful; see the notes after them.", "values": {"sites": {"Na": {"Vzz_1e21_V_per_m2": 0.31, "asymmetry": 0.66, "isotope": "23Na", "quadrupole_coupling_size_MHz": 0.788, "highest_NQR_line_MHz": 0.422}, "Cu": {"Vzz_1e21_V_per_m2": 0.82, "asymmetry": 0.23, "Vzz_axis": "at 53° to its shortest bond (to Te)", "isotope": "63Cu", "quadrupole_coupling_size_MHz": 4.35, "highest_NQR_line_MHz": 2.2}, "Ti": {"Vzz_1e21_V_per_m2": -1.6, "asymmetry": 0.64, "isotope": "49Ti", "quadrupole_coupling_size_MHz": 9.56, "highest_NQR_line_MHz": 1.96}, "Te1": {"Vzz_1e21_V_per_m2": -11.5, "asymmetry": 0.46}, "Te2": {"Vzz_1e21_V_per_m2": 4.22, "asymmetry": 0.78}}}, "structure": {"cell": {"a": 15.122, "b": 4.008, "c": 7.825, "beta": 113.08}, "sites": [["Na", "4i", 0.1324, 0, 0.5718], ["Cu", "4i", 0.3087, 0, 0.0114], ["Ti", "2a", 0, 0, 0], ["Te", "4i", 0.2009, 0, 0.2072], ["Te", "4i", 0.488, 0, 0.2421]], "relaxed_in": "r²SCAN+rVV10", "starting_structure": "a calculated one from the Alexandria database"}, "ground_state": {"method": "r²SCAN+rVV10", "program": "dft", "energy_above_hull_meV_per_atom": 23, "magnetic_order": "antiferromagnetic", "kind_of_order_is_decided_in_this_method": false}, "notes_on_the_results": {"notes": ["At Cu, a coarser mesh of k-points changes the gradient by 7%.", "By Löwdin's projections, Cu's d orbitals hold 9.81 electrons, and dxy + dx²−y² − (dxz + dyz)/2 − dz² is +0.02, with z along the axis of Vzz. These counts move charge from anions to cations, so they compare only between sites with like neighbours, and to about 0.03 electron. A positive imbalance makes Vzz more positive, but uneven p orbitals, which aren't counted, often outweigh it.", "At Na, Ti, Te1 and Te2, a coarser mesh of k-points may change the gradient by up to a quarter, or by 0.04 × 10²¹ V/m² where it is small.", "The remaining notes are on the crystal's structure and ground state.", "The magnetic order is undecided, since the lowest states are too close to rank with confidence. DFT often gives a metal weak moments that the real one lacks, so this one's may not be real.", "The ground state's bands, in r²SCAN+rVV10, touch or overlap only slightly, and that functional can close a real gap."]}, "run_times": {"this_property": ["r²SCAN+rVV10 single point with electric field gradients, 2 runs (18 atoms, spin-polarised): 71 s (210 k-points) and 3.1 min (432 k-points) on 16 vCPUs (Intel Xeon).", "r²SCAN+rVV10 single point (18 atoms, 216 k-points, spin-polarised): 2.6 min on 16 vCPUs (Intel Xeon).", "Together these used 1.8 vCPU-hours."]}}